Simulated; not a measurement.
{"formula": "La2CuMnO6", "space_group": "C2/m", "property": "lattice thermal conductivity", "of": {"temperature_K": 300}, "method": {"name": "harmonic phonons by finite displacements in r²SCAN+U", "program": "Our DFT code for the forces and phonopy 4.13 for the interpolation, with our own scripts for the force constants and sums", "known_error": "In our tests of r²SCAN, 11 of 136 crystals with a measured structure had an imaginary mode, and in 7 crystals whose lowest mode was at 20i to 73i cm⁻¹, VASP's lay within 9 cm⁻¹ of it."}, "notes": ["Its magnetic state has less symmetry than its space group, as has any distortion that comes with it, which can split modes, and where it makes two kinds of one named point, the softer is listed.", "Wavevectors q are in the reciprocal axes of the conventional cell.", "The remaining notes are on the crystal's structure and ground state.", "r²SCAN+U can choose the wrong magnetic order, or give one to a crystal that really has none."], "caution": "Some of these results are doubtful; see the notes after them.", "values": {"conductivity_W_per_m_K": null}, "structure": {"cell": {"a": 9.728, "b": 5.364, "c": 5.434, "beta": 123.65}, "sites": [["La", "4i", 0.2514, 0, 0.7604], ["Cu", "2a", 0, 0, 0], ["Mn", "2d", 0, 0.5, 0.5], ["O", "4i", 0.2716, 0, 0.3449], ["O", "8j", 0.0422, 0.2522, 0.7885]], "relaxed_in": "r²SCAN+U (U = 1.7 eV on Mn)", "starting_structure": "a calculated one from the Alexandria database"}, "ground_state": {"method": "r²SCAN+U", "program": "our DFT code", "energy_above_hull_meV_per_atom": 0, "magnetic_order": "antiferromagnetic"}, "notes_on_the_results": {"notes": ["No conductivity was calculated, since the Boltzmann equation needs every phonon to be real.", "There are imaginary modes at 1 of the 8 wavevectors that were calculated. The lowest calculated mode is 53i cm⁻¹ at the zone-boundary point q = (1, 0, 0). It has 53% of its kinetic energy on La and 47% on O. O moves furthest. So the crystal would distort at 0 K, unless zero-point motion prevents it. Heat can make such a structure stable, which harmonic phonons can't show.", "The remaining notes are on the crystal's structure and ground state.", "The crystal's relaxation began in space group R-3 with 10 atoms in the primitive cell, and didn't keep that symmetry.", "The crystal has moments on Cu, which has no U, and in our tests on such compounds the gap in r²SCAN+U was typically a third of HSE06's."]}, "run_times": {"this_property": ["Our DFT code, r²SCAN+U single point, 151 runs (spin-polarised): from 35 s (20 atoms, 256 k-points) to 2.2 min (40 atoms, 128 k-points) on 16 vCPUs (AMD EPYC), summing to 3.4 h.", "Our DFT code, PBEsol+U single point, 4 runs (20 atoms, spin-polarised): from 11 s (24 k-points, light settings) to 27 s (36 k-points) on 4 vCPUs (AMD EPYC), summing to 70 s.", "Our DFT code, PBEsol+U search for the lowest filling of the orbitals, 2 runs (20 atoms, 12 k-points, spin-polarised, light settings): 8 to 20 s each on 4 vCPUs (AMD EPYC).", "Our DFT code, PBEsol+U relaxation, 2 runs (20 atoms, spin-polarised): 19 s (36 k-points, 7 steps) and 21 s (150 k-points, 2 steps) on 16 vCPUs (AMD EPYC).", "Our DFT code, PBEsol+U single point with band energies, 2 runs (20 atoms, 150 k-points, spin-polarised): 20 s (bands at 36 k-points) and 29 s (bands at 143 k-points) on 16 vCPUs (AMD EPYC).", "Our DFT code, PBEsol+U DFPT permittivity and Born charges with their ground state (20 atoms, 64 k-points, further k-points of its own for the field's response, spin-polarised): 56 s on 16 vCPUs (AMD EPYC).", "phonopy, phonon spectrum and thermal properties from given force constants (10 atoms): 5 s on 4 vCPUs (AMD EPYC).", "phonopy, phonon density of states from given force constants (10 atoms): 3 s on 4 vCPUs (AMD EPYC).", "Together these used 56 vCPU-hours."]}}